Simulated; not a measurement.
{"formula": "SmCu3Fe4O12", "space_group": "Im-3", "property": "magnetic ordering temperature, exchange couplings and magnons", "method": {"name": "r²SCAN linear response, with a classical Monte Carlo", "program": "Our DFT code and UppASD 6.0.2"}, "notes": ["The spins are turned slightly, with all the electrons free to relax, and the energy is mapped on E = −Σ J e·e over pairs of unit vectors, so a positive J favours parallel spins.", "The magnons are from linear spin-wave theory without anisotropy.", "The response leaves out the U with which the crystal was relaxed.", "The Curie–Weiss temperature is much rougher than an ordering temperature, and can have the wrong sign where couplings compete.", "A coupling's neighbours are the number of such pairs that an atom of its first site has, on average.", "With the same couplings, quantum spins S would have mean-field and Curie–Weiss temperatures (S + 1)/S times as large as these classical ones.", "The remaining notes are on the crystal's structure and ground state.", "The measured crystal that matches it was made under high pressure, and may be only metastable at normal pressure.", "Sm is calculated as trivalent, with its 4f electrons held in the core, so their moment and levels are left out. Its PAW file is pslibrary's, regenerated with an added f projector that was set by agreement with VASP.", "Sm's empty 4f level may really lie below the conduction band, and narrow the gap.", "In our tests on oxides, the gap in r²SCAN with a U missed measured ones by 0.5 eV on average, and was about as often too wide as too narrow.", "r²SCAN+U can choose the wrong magnetic order, or give one to a crystal that really has none."], "structure": {"cell": {"a": 7.388}, "sites": [["Sm", "2a", 0, 0, 0], ["Cu", "6b", 0, 0.5, 0.5], ["Fe", "8c", 0.25, 0.25, 0.25], ["O", "24g", 0, 0.1661, 0.3092]], "relaxed_in": "r²SCAN+U (U = 3 eV on Cu and 2.5 eV on Fe)", "starting_structure": "a measured one from the Crystallography Open Database"}, "values": {"neel_temperature_without_4f_moments_K": 560, "mean_field_temperature_without_4f_moments_K": 776, "curie_weiss_temperature_without_4f_moments_K": -793, "model_keeps_the_order": true, "magnon_bandwidth_meV": 92, "fastest_magnon_speed_km_per_s": 28, "mean_spins_with_what_they_induce_μB": {"Fe": 4.69}, "chief_couplings": [{"pair": "Fe–Fe", "distance_Å": 3.69, "neighbours": 6, "spins": "opposed", "J_meV": -33.2}, {"pair": "Fe–Fe", "distance_Å": 5.22, "neighbours": 6, "spins": "parallel", "J_meV": -1.8}, {"pair": "Fe–Fe", "distance_Å": 5.22, "neighbours": 6, "spins": "parallel", "J_meV": 1.0}, {"pair": "Fe–Fe", "distance_Å": 7.39, "neighbours": 6, "spins": "parallel", "J_meV": 1.2}]}, "ground_state": {"method": "r²SCAN+U", "program": "our DFT code", "energy_above_hull_meV_per_atom": 28, "magnetic_order_without_4f_moments": "antiferromagnetic"}, "notes_on_the_results": {"notes": ["In this calculation it is an insulator. The 4f spins of Sm are left out, since those electrons are held in the core. So these results are for the other spins alone. In the real crystal the 4f spins couple to those, which can change the order, its temperature and its magnons, most where the other spins' own couplings are weak.", "All of one atom's couplings add up to: Fe +201 meV. In such a sum each counts as positive where it favours this order. The model fades them out between 7 and 14 Å, and each sum is of the faded ones, though the chief couplings are given whole. In the model, parallel spins lie 203 meV per spin above this order, with the structure held.", "In the model this order is stable against every small turn, so no spiral, canting or other order lies lower.", "The response is on a k-mesh of 125 points, with a smearing of 0.05 eV.", "For Cr, Mn, Fe and Ni, r²SCAN's couplings are usually too strong (judging by Alaei et al., arXiv:2504.15764). Classical spins order too low, which partly hides that in the temperature."]}, "run_times": {"this_property": ["Our DFT code, r²SCAN single point (40 atoms, 54 k-points, spin-polarised, light settings): 21 s on 16 vCPUs (AMD EPYC).", "Our DFT code, r²SCAN single point with exchange couplings (40 atoms, 5×5×5 k-mesh, spin-polarised): 6.8 min on 16 vCPUs (Intel Xeon).", "UppASD, classical Heisenberg Monte Carlo temperature scan with the model's ground state and spin waves (8 spins and 1,000 couplings per cell, supercells of some thousands of spins): 3.0 min on 2 vCPUs (AMD EPYC).", "Together these used 2.0 vCPU-hours."]}}